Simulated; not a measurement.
{"formula": "Nb4CoP", "space_group": "P4/mcc", "property": "surface energy and work function", "of": {"face": "(1 0 0)", "terminations": ["P, with Nb at 1.02 Å beneath it as cut", "Nb, with Nb at 1.08 Å and Co at 2.04 Å beneath it as cut"]}, "method": {"name": "r²SCAN on a slab", "program": "dft", "known_error": "In our r²SCAN tests, work functions were 0.2 eV too low on average and up to 0.7 (37 faces of 16 crystals), and five elements' mean surface energies within 21% of measurement; compounds' are untested."}, "notes": ["The surface stress is rough: in our test on one face of a metal, it went from 0.8 to 1.9 N/m with the mesh and the thickness.", "The cut breaks 32.7 Nb–Nb (2.80 to 3.29 Å) and 26.1 Nb–P (2.64 Å) bonds per nm², for the two new faces together.", "The slab's two sides differ, so its energy and stress are their means, and any pair of numbers is in the order of the terminations.", "The slab is bare and stoichiometric. A learned potential (PET-OMat) chose its cut and starting positions, from which r²SCAN relaxed it, with its middle held. A reconstruction may have been missed, and no other thickness was tried.", "The remaining notes are on the crystal's structure and ground state.", "r²SCAN puts the magnetic metals Cr, Fe and Co too low in energy beside many of their compounds, so one that has been made can seem unstable, most of all where that element is among its competing phases."], "values": {"mean_surface_energy_J_per_m2": 2.51, "work_function_eV": [4.53, 3.74], "mean_tensile_surface_stress_averaged_over_directions_N_per_m": 2.6, "outer_atoms_move_out_from_slab_middle_A": [{"P": -0.1}, {"Nb": -0.13}]}, "structure": {"cell": {"a": 6.122, "c": 4.998}, "sites": [["Nb", "8m", 0.1576, 0.3339, 0], ["Co", "2a", 0, 0, 0.25], ["P", "2c", 0.5, 0.5, 0.25]], "relaxed_in": "r²SCAN", "starting_structure": "a measured one from the Crystallography Open Database", "slab": {"atoms": 24, "thickness_A": 12.2, "surface_cell": {"a": 5.0, "b": 6.12, "gamma": 90.0}}}, "ground_state": {"method": "r²SCAN", "program": "dft", "energy_above_hull_meV_per_atom": 74, "magnetic_order": "none"}, "notes_on_the_results": {"notes": ["Another cut of this face gives 2.31 J/m²."]}, "run_times": {"this_property": ["The learned potential PET-OMat, first guess at the structure, which DFT may not use (12 atoms): 8 s on 4 vCPUs (Intel Xeon).", "The learned potential PET-OMat, screening and relaxations of candidate slabs, 3 runs (at most 112 atoms): from 38 s (1 face) to 1.9 min (13 faces) on 16 vCPUs (Intel Xeon), summing to 3.2 min.", "r²SCAN relaxation in a fixed cell, 5 runs (cell with vacuum): from 23 s (36 atoms, 36 k-points, 5 steps) to 2.0 min (72 atoms, 18 k-points, 7 steps) on 16 vCPUs, summing to 6.5 min.", "r²SCAN single point, 9 runs: from 18 s (12 atoms, 1,053 k-points) to 3.6 min (72 atoms, 45 k-points, cell with vacuum) on 16 vCPUs, summing to 8.2 min.", "Together these used 4.8 vCPU-hours.", "These runs were for 5 cuts of its faces together."]}}